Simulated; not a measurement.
{"formula": "Sc4Pd2In5", "space_group": "P2/m", "property": "orbital make-up of the electronic states", "method": {"name": "r²SCAN, with Löwdin's projections of the states", "program": "our DFT code", "known_error": "In our tests on 61 crystals, our DFT code and VASP agreed within 0.05 eV on a centre and 1 point on a share nine times in ten, but another choice of orbitals often changes a share by 10 to 60% of itself, and typically moves a centre by 0.1 eV, or by 0.3 for an early metal's d and 0.7 for a metal's p."}, "notes": ["Our DFT code projects the states on free atoms' orbitals, made orthogonal by Löwdin's method, and our own script averages over energy, so counts and shares are approximate.", "A shell's centre is the mean energy of the middle 80% of its filled states, over all its element's atoms, and its marks are the means around their 10% and 90% points. Its count includes its share of the bonds, so a formally empty shell has one too.", "Energies are from the Fermi level, and states are counted down to −12 eV, or −17 for Sc 3d, In 5s and In 5p. A shell may have gaps between its marks, so its centre is a mean and needn't be a level. Weight in a distant band can pull a mark far out, and the centre too.", "Densities of states are of both spins, and are converged to about 5%, except beside narrow peaks and in dips. Those at the Fermi level are averaged over about 0.1 eV, so beside a steep edge they take in its tail.", "The rest of the states lies in shells that aren't named, such as most elements' outer s, or in no orbital, as between the atoms. Most metals' empty p shells aren't projected on, so their neighbours' counts and shares take in part of that weight.", "The d shell of Sc is wide enough to take in part of the neighbours' states, so its weight in the filled states and at the Fermi level can be too high.", "These states are calculated without spin–orbit coupling, which would split In 5p."], "values": {"filled_shells": {"Sc 3d": {"electrons_per_atom": 1.8, "centre_eV": -1.95, "lower_mark_eV": -5.0, "upper_mark_eV": -0.2}, "Pd 4d": {"electrons_per_atom": 9.2, "centre_eV": -3.75, "lower_mark_eV": -4.7, "upper_mark_eV": -2.6}, "In 5s": {"electrons_per_atom": 1.2, "centre_eV": -5.64, "lower_mark_eV": -8.1, "upper_mark_eV": -2.1}, "In 5p": {"electrons_per_atom": 2.3, "centre_eV": -2.67, "lower_mark_eV": -6.5, "upper_mark_eV": -0.5}}, "states_at_the_fermi_level_per_eV_per_atom": 0.58, "mean_states_per_eV_per_atom_in_ranges_from_the_fermi_level": {"−1.5 to 0 eV": 0.56, "−0.3 to 0 eV": 0.52, "0 to 0.3 eV": 0.58, "0 to 1.5 eV": 0.6}, "shares_at_the_fermi_level_percent": {"Sc 3d": 56, "In 5p": 27, "In 5s": 3, "Pd 4d": 3, "the rest": 11}, "states_at_the_fermi_level_per_eV_per_atom_of_its_element": {"Sc 3d": 0.89, "Pd 4d": 0.11, "In 5s": 0.044, "In 5p": 0.34}}, "structure": {"cell": {"a": 7.552, "b": 3.324, "c": 9.376, "beta": 94.34}, "sites": [["Sc", "2m", 0.281, 0, 0.5663], ["Sc", "2m", 0.3099, 0, 0.1448], ["Pd", "2n", 0.4226, 0.5, 0.3625], ["In", "1b", 0, 0.5, 0], ["In", "2n", 0.0416, 0.5, 0.3301], ["In", "2n", 0.3434, 0.5, 0.8593]], "relaxed_in": "r²SCAN", "starting_structure": "a calculated one from the Open Quantum Materials Database"}, "ground_state": {"method": "r²SCAN", "program": "our DFT code", "energy_above_hull_meV_per_atom": 34, "magnetic_order": "none"}, "notes_on_the_results": {"notes": ["Within 1.5 eV of the Fermi level the density of states, per eV and atom and averaged over about 0.1 eV, is highest (0.92) at +1.00 eV. It stays above half of that from −1.83 to +1.23 eV, which reaches beyond those 1.5 eV. Within 1.5 eV of the Fermi level it is lowest (0.45) at +1.25 eV."]}, "run_times": {"this_property": ["Our DFT code, r²SCAN single point with density of states (11 atoms, 220 k-points, 1,260-point k-mesh for the density of states): 52 s on 16 vCPUs (AMD EPYC)."]}}